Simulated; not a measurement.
{"formula": "La6BiO12", "space_group": "R-3", "property": "relaxed structure and formation energy", "method": {"name": "r²SCAN", "program": "dft", "known_error": "On oxides and halides in our tests, it missed measured formation enthalpies by 0.07 eV per atom and volumes by 1% on average."}, "notes": ["A learned potential took the relaxation's first steps, and DFT finished it. No distortion of lower symmetry was looked for, except any that an order of spins or orbitals brings, so the crystal may be unstable against one.", "The values with spin–orbit coupling rest on a further run, with no atom moved and the spins started along c. All the others leave it out. In our tests on four compounds of Pb, formation energies lay 0.12 eV per atom below measured enthalpies on average without the coupling, and 0.03 below with it.", "The hull is built from a list of measured and predicted phases of these elements, in the same method. Most of those were relaxed by a learned potential and then loosely by DFT, which in a few left the potential's cell as it was.", "Without spin–orbit coupling, which lowers free atoms of Tl, Pb, Bi and Po, the cohesive energy is too high.", "The states at the Fermi level are averaged over about 0.1 eV.", "A label such as O1 counts that element's sites, in the structure's order.", "The formation energy is relative to double hcp La, rhombohedral Bi and O₂ molecules.", "Our list of phases has no other structure of this formula, so none was compared.", "Without a U, r²SCAN can turn an insulating oxide or halide with moments into a metal.", "r²SCAN can give a metal moments that are too large, or that the real one lacks, and can choose the wrong order."], "values": {"formation_energy_eV_per_atom": -3.125, "energy_above_hull_meV_per_atom": 36, "cohesive_energy_eV_per_atom": 6.28, "band_gap_eV": 0.0, "states_at_fermi_level_per_eV_per_atom": 0.51, "unenhanced_sommerfeld_coefficient_mJ_per_K2_per_mol_of_atoms": 1.21, "density_g_per_cm3": 6.51, "volume_Å3_per_atom": 16.56, "magnetic_order": "ferromagnetic", "kind_of_order_is_decided_in_this_method": true, "net_moment_μB_per_formula_unit": 1.0, "formation_energy_with_spin_orbit_eV_per_atom": -3.102, "band_gap_with_spin_orbit_eV": 0.0, "states_at_fermi_level_with_spin_orbit_per_eV_per_atom": 0.52, "dimensions_of_bonding": 3, "is_polar": false, "nearest_neighbours_Å": {"Bi–O": 2.13, "La–O": 2.36}, "neighbours": {"La": "7 O at 2.36 to 2.70 Å", "Bi": "6 O at 2.13 Å [BiO₆ octahedron, angles 83 to 97°]", "O1": "4 La at 2.36 to 2.50 Å", "O2": "1 Bi at 2.13 Å and 3 La (1 at 2.47, 1 at 2.55 and 1 at 2.70 Å)"}, "shortest_distances_of_other_pairs_Å": {"La–Bi": 3.8, "La–La": 3.81}, "lowest_mixture_of_other_formulas": [{"formula": "La3BiO7", "space_group": "Cmcm", "share_of_atoms": 0.579, "formation_energy_eV_per_atom": -2.929, "structure_is_from": "Alexandria"}, {"formula": "La2O3", "space_group": "P-3m1", "share_of_atoms": 0.263, "formation_energy_eV_per_atom": -3.683, "structure_is_from": "the Materials Project"}, {"formula": "La2O2(O2)", "space_group": "C2/m", "share_of_atoms": 0.158, "formation_energy_eV_per_atom": -3.141, "structure_is_by_analogy": true}], "energy_above_that_mixture_meV_per_atom": 36}, "structure": {"cell": {"a": 10.46, "c": 9.962}, "sites": [["La", "18f", 0.0495, 0.2576, 0.652], ["Bi", "3a", 0, 0, 0], ["O", "18f", 0.0371, 0.2261, 0.4028], ["O", "18f", 0.0425, 0.1933, 0.8915]], "relaxed_in": "r²SCAN", "before_relaxation": {"source": "a calculated one from the Alexandria database", "space_group": "R-3", "cell": {"a": 10.51, "c": 10.008}, "sites": [["La", "18f", 0.0484, 0.2569, 0.6514], ["Bi", "3a", 0, 0, 0], ["O", "18f", 0.0363, 0.2255, 0.4026], ["O", "18f", 0.0419, 0.1958, 0.8908]]}}, "notes_on_the_results": {"notes": ["The relaxed crystal is itself among the listed phases, one from Alexandria.", "Its Fermi level lies less than 0.1 eV below a gap of about 2.4 eV, with 1 hole between them for every 19 atoms."]}, "run_times": {"relaxation_and_ground_state": ["The learned potential PET-MAD, first guess at the structure, which DFT may not use (19 atoms): 13 s on 4 vCPUs (AMD EPYC).", "r²SCAN single point, 2 runs (19 atoms): 9 s (100 k-points, light settings) and 64 s (54 k-points, spin-polarised) on 4 vCPUs.", "r²SCAN single point, 8 runs: from 11 s to 66 s (both of those: 19 atoms, 100 k-points, spin-polarised, light settings) on 16 vCPUs (AMD EPYC), summing to 4.0 min.", "r²SCAN relaxation, 2 runs (19 atoms, 144 k-points): 38 s (5 steps) and 1.7 min (spin-polarised, 6 steps) on 16 vCPUs (AMD EPYC).", "r²SCAN single point with band energies, 2 runs (19 atoms, 7×7×7 k-mesh, spin-polarised): 49 s (bands at 6 k-points) and 71 s (bands at 138 k-points) on 16 vCPUs (AMD EPYC).", "r²SCAN single point with density of states (19 atoms, 81 k-points, 648-point k-mesh for the density of states, spin-polarised): 61 s on 16 vCPUs (AMD EPYC).", "r²SCAN+SOC single point with density of states (19 atoms, 81 k-points, 648-point k-mesh for the density of states): 4.8 min on 16 vCPUs (AMD EPYC).", "Together these used 3.9 vCPU-hours."]}}